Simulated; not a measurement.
{"subject": "A step of wet etching: the Si–Br bond of SiH₃–Br, attacked in water by HF₂⁻, with 3 further water molecules", "context": "The molecule can be a dissolved product of etching. The etchant is met in buffered and dilute HF. Clusters and etchants are crossed systematically, so this needn't be a workable etch, and one step's rate isn't a film's etch rate.", "cluster_smiles": "[SiH3:1][Br:2]", "etchant_smiles": "[F-:3].F", "numbered_atoms": "1 is the centre, 2 leaves it, and 3 or an atom like it attacks. Protons on N, O, S and halogens are free to move, so the names are of the starting forms.", "total_charge": -1, "method": {"search": "A learned potential (OrbMol-v2), with a correction for the solvent that we fitted to DFT, searched at random for the complexes, intermediates and saddles, with protons passing directly or by way of the other molecules. It kept only paths on which the named etchant breaks the named bond, though a water may bind the centre too, and which leave the cluster's other bonds whole. So an attack by another of the molecules, on another bond or on a capping group may be faster. Most of that search ran on a quicker network that we taught to copy the potential, which then refined the lowest. All structures are closed shells, so no path by way of radicals, or of the solid's own electrons and holes, was searched.", "structures_and_vibrations": "B3LYP-D4 in PySCF, in a C-PCM continuum of water with SMD's radii (but at least 2 Å for metals), then converged the lowest candidates, followed each saddle downhill to both its ends by relaxations in short steps, and gave the vibrations, by differences of its forces. Its basis is def2-SVP on H to F, and def2-TZVP on heavier atoms without the main groups' f functions, with diffuse functions on N, chalcogens and halogens. Every structure, vibration and energy here is from DFT or beyond. ", "energies": "Final energies are single points by PySCF, in the def2-TZVPD basis with density fitting, in SMD's continuum of water at 25 °C, with SMD18's radii for Br and I and at least 2 Å for each metal. Elements past Kr have def2's scalar-relativistic core potentials, and there is no other relativity, no spin–orbit coupling and no counterpoise correction. The second continuum is C-PCM, with 1.2 times the van der Waals radii (1.32 Å for H, and at least 2.4 Å for metals) and no surface tensions. The values in a vacuum are on the same structures. There most ions with two or more negative charges don't bind their last electrons, which only the basis holds in. CCSD(T) is a composite estimate of its basis limit in a vacuum, with ωB97M-V's solvation energy added: Hartree–Fock in quadruple zeta, MP2's correlation extrapolated from triple and quadruple zeta (both by PySCF), and Psi4's DLPNO-CCSD(T) less its local MP2 in triple zeta, with its normal cut-offs, but for a tight one on pairs and looser ones on triples. The bases are jun-cc-pV(n+d)Z for H, B to F and Al to Cl, cc-pwCVnZ for the d block, and aug-cc-pwCVnZ less its highest diffuse shell for the heavier p block, with core potentials from Cu on. The d block's outer cores and the heavier p block's d shells are correlated, and other cores are frozen. On 14 small reactions of ours, the local approximation was 0.014 eV (0.6% of their mean size) from canonical CCSD(T) on average, and at most 0.04 eV (3%), and bound every complex a little too weakly.", "charges_and_bond_orders": "Charges, Wiberg's bond orders (both in intrinsic atomic orbitals) and frontier levels are ωB97M-V's in SMD. Atoms are numbered by their lines in that point's own structure, and angles are in degrees.", "free_energies": "A free energy adds to each method's energy the zero-point and thermal terms of a rigid rotor and harmonic oscillator, with Grimme's free-rotor entropy for soft modes, at 1 mol/L. Each state is the lowest arrangement that was found for it, with no symmetry number or entropy of conformers, so values are for one bond. Changes of conformer and of hydrogen bonds, the moves of protons away from an intermediate's centre or within the reactants' and products' complexes, and a metal's uptake of water are all taken to be fast.", "barriers_and_rates": "The barrier is the largest rise in free energy along the path, from the separate reactants, their complex, or any intermediate that is reached before that rise's top. B3LYP-D4, with estimated thermal terms, judges which minima off the path are so reached. But where such a minimum seemed deep enough to raise the barrier, and its way in lay within about 30 kJ/mol of that top, ωB97M-V at 25 °C settles it for all methods. Every method's barrier is along the path that is lowest by ωB97M-V, which needn't be its own lowest. Rates are Eyring's, with no tunnelling or recrossing. The continuum is that of pure water at 25 °C at every temperature, which is a rough stand-in for a hot or concentrated bath, and its own entropy is counted in the energy. Bringing molecules together costs a gas's entropy here, so a barrier from the separate reactants probably grows too fast with temperature, by roughly 15 kJ/mol in 100 K, and these rates give no reliable activation energy."}, "known_errors": "These calculations missed their check against measurements, in every method. On 31 measured rates of molecules in water, ωB97M-V's barriers are 13 kJ/mol (17%) off on average, which is over a hundredfold in rate. It orders 49 of 53 clearly different pairs of molecules' rates rightly, but its differences are about as far off as the measured ones are large. Against 19 etch rates of Si, Ge and their compounds, each taken as one site's barrier, it's 27 kJ/mol (30%) off, and orders only 16 of 21 clear pairs rightly, so it doesn't predict selectivities. Its 22 activation energies are 30 kJ/mol (51%) too low on average. No molecule tested an oxidation, fluoride's attack on Si, or any bond of Si or Ge but Si–O, and nothing tested HfO₂, ZrO₂, a low-k film or any III–V compound but AlN. In our own tests, three new searches in place of the one, with an earlier and less thorough way of following them up, moved 102 barriers by 4 kJ/mol (6%) on average, 13 of them by over 10, and by at most 26. Converging and vibrating the structures again in a triple-zeta basis on every atom moved 21 smaller cases' barriers by 1.2 kJ/mol (1.4%) on average, and by at most 4. The forces leave out the grid's response. Adding it, on a finer grid, moved 34 structures' free energies by 0.3 kJ/mol on average (0.4% of a typical barrier), and by at most 3.", "separate_reactants": {"about": "The zero of every level is the cluster alone at 1 mol/L, and the etchant together with its waters at 1 mol/L, each in the continuum. The etchant's waters are arranged as in a further search, for forms with fewer hydrogen bonds, whose softer vibrations lower the free energy. ", "cluster": {"centre": "Si1", "centre's_charge": 0.74, "centre's_neighbours": [{"atoms": "Si1–Br2", "group": "Br, which leaves", "length_ang": 2.266, "bond_order": 0.91, "charge": -0.33, "hydrogen_bonds_accepted": 0}, {"atoms": "Si1–H3", "group": "H", "length_ang": 1.477, "bond_order": 0.93, "charge": -0.14, "angle_from_the_leaving_atom": 107}, {"atoms": "Si1–H4", "group": "H", "length_ang": 1.477, "bond_order": 0.93, "charge": -0.14, "angle_from_the_leaving_atom": 107}, {"atoms": "Si1–H5", "group": "H", "length_ang": 1.477, "bond_order": 0.93, "charge": -0.14, "angle_from_the_leaving_atom": 107}], "highest_filled_eV": -10.611, "lowest_empty_eV": 0.806}, "etchant_with_its_waters": {"molecules": "HF₂⁻ + 3 H₂O", "highest_filled_eV": -11.33, "imaginary_modes_counted_as_real_per_cm": ["52i"]}}, "mechanism": "associative: the centre takes a new group, and the bond breaks afterwards", "lowest_path_found": [{"point": "held point 1", "what": "No lower saddle was found for this part, in which Si1–F3 forms. In its place this is the structure relaxed with Si1–F3 held apart, from which DFT falls to the bonded side when it's let go.", "force_left_on_that_bond_eV_per_ang": 0.09, "free_energy_at_25_C_kJ_per_mol": {"ωB97M-V": 33.7, "PBE0-D3(BJ)": 33.7, "r²SCAN-D4": 30.4, "LC-ωPBE-D3(BJ)": 35.9, "CCSD(T)": 36.4, "ωB97M-V in C-PCM": 35.1}, "energy_without_thermal_terms_by_ωB97M-V_kJ_per_mol": -20.2, "centre": "Si1", "centre's_charge": 0.72, "centre's_neighbours": [{"atoms": "Si1–Br2", "group": "Br, which leaves", "length_ang": 2.276, "bond_order": 0.89, "charge": -0.33, "hydrogen_bonds_accepted": 0}, {"atoms": "Si1–F3", "group": "F", "length_ang": 3.277, "bond_order": 0, "charge": -0.62, "hydrogen_bonds_accepted": 3, "angle_from_the_leaving_atom": 178}, {"atoms": "Si1–H8", "group": "H", "length_ang": 1.475, "bond_order": 0.93, "charge": -0.14, "angle_from_the_leaving_atom": 106}, {"atoms": "Si1–H9", "group": "H", "length_ang": 1.475, "bond_order": 0.93, "charge": -0.14, "angle_from_the_leaving_atom": 106}, {"atoms": "Si1–H10", "group": "H", "length_ang": 1.474, "bond_order": 0.93, "charge": -0.14, "angle_from_the_leaving_atom": 106}]}, {"point": "intermediate 1", "what": "an adduct", "molecules": "SiH₃BrF⁻ + HF + 3 H₂O", "free_energy_at_25_C_kJ_per_mol": {"ωB97M-V": -17.3, "PBE0-D3(BJ)": -12.9, "r²SCAN-D4": -18.0, "LC-ωPBE-D3(BJ)": -5.2, "CCSD(T)": -9.6, "ωB97M-V in C-PCM": -34.8}, "energy_without_thermal_terms_by_ωB97M-V_kJ_per_mol": -84.4, "centre": "Si1", "centre's_charge": 0.98, "centre's_neighbours": [{"atoms": "Si1–Br2", "group": "Br, which leaves", "length_ang": 2.937, "bond_order": 0.29, "charge": -0.81, "hydrogen_bonds_accepted": 0}, {"atoms": "Si1–F4", "group": "F", "length_ang": 1.695, "bond_order": 0.49, "charge": -0.62, "hydrogen_bonds_accepted": 1, "angle_from_the_leaving_atom": 180}, {"atoms": "Si1–H8", "group": "H", "length_ang": 1.471, "bond_order": 0.93, "charge": -0.16, "angle_from_the_leaving_atom": 81}, {"atoms": "Si1–H9", "group": "H", "length_ang": 1.472, "bond_order": 0.92, "charge": -0.17, "angle_from_the_leaving_atom": 80}, {"atoms": "Si1–H10", "group": "H", "length_ang": 1.471, "bond_order": 0.92, "charge": -0.17, "angle_from_the_leaving_atom": 80}]}, {"point": "held point 2", "what": "No clearly lower saddle was found for this part, in which Si1–Br2 breaks. So B3LYP-D4 held that bond at a series of lengths, and relaxed each structure from its neighbour, starting from an arrangement that the learned potential had searched for. All of that scan lies under a minimum with the bond whole, in another arrangement, so this is that minimum, with the bond held. Any barrier between the two arrangements isn't counted.", "scan's_lengths_ang": [2.95, 3.06], "scan's_B3LYP-D4_energies_above_a_minimum_with_the_bond_whole_kJ_per_mol": [-14.8, -16.9], "free_energy_at_25_C_kJ_per_mol": {"ωB97M-V": -17.0, "PBE0-D3(BJ)": -12.7, "r²SCAN-D4": -17.7, "LC-ωPBE-D3(BJ)": -5.0, "CCSD(T)": -9.4, "ωB97M-V in C-PCM": -34.6}, "energy_without_thermal_terms_by_ωB97M-V_kJ_per_mol": -84.3, "centre": "Si1", "centre's_charge": 0.98, "centre's_neighbours": [{"atoms": "Si1–Br2", "group": "Br, which leaves", "length_ang": 2.939, "bond_order": 0.29, "charge": -0.81, "hydrogen_bonds_accepted": 0}, {"atoms": "Si1–F4", "group": "F", "length_ang": 1.695, "bond_order": 0.49, "charge": -0.62, "hydrogen_bonds_accepted": 1, "angle_from_the_leaving_atom": 180}, {"atoms": "Si1–H8", "group": "H", "length_ang": 1.471, "bond_order": 0.93, "charge": -0.16, "angle_from_the_leaving_atom": 81}, {"atoms": "Si1–H9", "group": "H", "length_ang": 1.472, "bond_order": 0.92, "charge": -0.17, "angle_from_the_leaving_atom": 80}, {"atoms": "Si1–H10", "group": "H", "length_ang": 1.471, "bond_order": 0.92, "charge": -0.17, "angle_from_the_leaving_atom": 80}]}, {"point": "the products' complex", "molecules": "SiH₃F + Br⁻ + HF + 3 H₂O", "free_energy_at_25_C_kJ_per_mol": {"ωB97M-V": -39.9, "PBE0-D3(BJ)": -36.4, "r²SCAN-D4": -39.8, "LC-ωPBE-D3(BJ)": -30.4, "CCSD(T)": -35.0, "ωB97M-V in C-PCM": -56.5}, "energy_without_thermal_terms_by_ωB97M-V_kJ_per_mol": -101.2, "centre": "Si1", "centre's_charge": 1.04, "centre's_neighbours": [{"atoms": "Si1–Br2", "group": "Br, which leaves", "length_ang": 3.26, "bond_order": 0.15, "charge": -0.75, "hydrogen_bonds_accepted": 2}, {"atoms": "Si1–F3", "group": "F", "length_ang": 1.653, "bond_order": 0.56, "charge": -0.62, "hydrogen_bonds_accepted": 0}, {"atoms": "Si1–H8", "group": "H", "length_ang": 1.472, "bond_order": 0.92, "charge": -0.17}, {"atoms": "Si1–H9", "group": "H", "length_ang": 1.474, "bond_order": 0.92, "charge": -0.17}, {"atoms": "Si1–H10", "group": "H", "length_ang": 1.473, "bond_order": 0.92, "charge": -0.17}], "imaginary_modes_counted_as_real_per_cm": ["4i"]}], "barrier": {"at_25_C_kJ_per_mol": {"ωB97M-V": 33.7, "PBE0-D3(BJ)": 33.7, "r²SCAN-D4": 30.4, "LC-ωPBE-D3(BJ)": 35.9, "CCSD(T)": 36.4, "ωB97M-V in C-PCM": 35.1}, "range_over_the_methods_kJ_per_mol": 6.0, "that_range_as_percent_of_ωB97M-V's_barrier": 18, "by_ωB97M-V_it_runs": "from the separate reactants to held point 1", "its_parts_by_ωB97M-V_kJ_per_mol": {"energy_in_a_vacuum": -49.0, "the_continuum": 28.9, "zero_point_energy": 5.0, "thermal_enthalpy": -0.6, "minus_T_times_entropy": 49.6}, "the_same_rise_by_the_structures'_B3LYP-D4_kJ_per_mol": 38.3}, "rates": [{"celsius": 25, "barrier_by_ωB97M-V_kJ_per_mol": 33.7, "log10_of_the_rate_per_second_with_1_mol_per_L_of_etchant": {"ωB97M-V": 6.9, "PBE0-D3(BJ)": 6.9, "r²SCAN-D4": 7.5, "LC-ωPBE-D3(BJ)": 6.5, "CCSD(T)": 6.4, "ωB97M-V in C-PCM": 6.6}, "log10_of_the_dilute_rate_constant_from_the_separate_reactants_by_ωB97M-V_L_per_mol_s": 6.9}, {"celsius": 80, "barrier_by_ωB97M-V_kJ_per_mol": 43.0, "log10_of_the_rate_per_second_with_1_mol_per_L_of_etchant": {"ωB97M-V": 6.5, "PBE0-D3(BJ)": 6.5, "r²SCAN-D4": 7.0, "LC-ωPBE-D3(BJ)": 6.2, "CCSD(T)": 6.1, "ωB97M-V in C-PCM": 6.3}}], "no_reactants'_complex": "By ωB97M-V at 25 °C, the lowest that was found lies above both the separate reactants and a saddle or held point that leads on from it, so it's left out, and the path starts from the separate reactants.", "another_path": {"mechanism": "associative: the centre takes a new group, and the bond breaks afterwards", "points": [{"point": "held point 3", "what": "No lower saddle was found for this part, in which Si1–O5 forms and H11 moves from F4 to F3. In its place this is the structure relaxed with Si1–O5 held apart, from which DFT falls to the bonded side when it's let go.", "force_left_on_that_bond_eV_per_ang": 0.06, "free_energy_at_25_C_kJ_per_mol": {"ωB97M-V": 39.0, "PBE0-D3(BJ)": 36.1, "r²SCAN-D4": 34.5, "LC-ωPBE-D3(BJ)": 39.6, "CCSD(T)": 44.6, "ωB97M-V in C-PCM": 36.0}, "energy_without_thermal_terms_by_ωB97M-V_kJ_per_mol": -19.4, "centre": "Si1", "centre's_charge": 0.72, "centre's_neighbours": [{"atoms": "Si1–Br2", "group": "Br, which leaves", "length_ang": 2.276, "bond_order": 0.89, "charge": -0.33, "hydrogen_bonds_accepted": 0}, {"atoms": "Si1–O5", "group": "OH₂", "length_ang": 3.368, "bond_order": 0.03, "charge": -0.86, "hydrogen_bonds_accepted": 0, "angle_from_the_leaving_atom": 180}, {"atoms": "Si1–H8", "group": "H", "length_ang": 1.475, "bond_order": 0.93, "charge": -0.14, "angle_from_the_leaving_atom": 106}, {"atoms": "Si1–H9", "group": "H", "length_ang": 1.475, "bond_order": 0.93, "charge": -0.14, "angle_from_the_leaving_atom": 106}, {"atoms": "Si1–H10", "group": "H", "length_ang": 1.473, "bond_order": 0.94, "charge": -0.14, "angle_from_the_leaving_atom": 106}]}, {"point": "intermediate 2", "what": "an adduct", "molecules": "SiH₅OBr + HF₂⁻ + 2 H₂O", "free_energy_at_25_C_kJ_per_mol": {"ωB97M-V": 11.2, "PBE0-D3(BJ)": 5.5, "r²SCAN-D4": 2.4, "LC-ωPBE-D3(BJ)": 14.3, "CCSD(T)": 22.8, "ωB97M-V in C-PCM": -6.7}, "energy_without_thermal_terms_by_ωB97M-V_kJ_per_mol": -50.9, "centre": "Si1", "centre's_charge": 0.88, "centre's_neighbours": [{"atoms": "Si1–Br2", "group": "Br, which leaves", "length_ang": 2.736, "bond_order": 0.4, "charge": -0.72, "hydrogen_bonds_accepted": 0}, {"atoms": "Si1–O5", "group": "OH₂", "length_ang": 1.831, "bond_order": 0.46, "charge": -0.74, "hydrogen_bonds_accepted": 0, "angle_from_the_leaving_atom": 177}, {"atoms": "Si1–H8", "group": "H", "length_ang": 1.47, "bond_order": 0.93, "charge": -0.16, "angle_from_the_leaving_atom": 85}, {"atoms": "Si1–H9", "group": "H", "length_ang": 1.47, "bond_order": 0.93, "charge": -0.16, "angle_from_the_leaving_atom": 85}, {"atoms": "Si1–H10", "group": "H", "length_ang": 1.472, "bond_order": 0.92, "charge": -0.17, "angle_from_the_leaving_atom": 85}], "imaginary_modes_counted_as_real_per_cm": ["4i"]}, {"point": "saddle 1", "what": "Between the two ends of its descents, Si1–F3 forms and Si1–O5 breaks.", "unstable_mode_per_cm": "46i", "that_mode_mostly_changes": ["Si1–O5", "Si1–F3"], "free_energy_at_25_C_kJ_per_mol": {"ωB97M-V": 41.8, "PBE0-D3(BJ)": 40.9, "r²SCAN-D4": 40.8, "LC-ωPBE-D3(BJ)": 41.9, "CCSD(T)": 44.2, "ωB97M-V in C-PCM": 40.8}, "energy_without_thermal_terms_by_ωB97M-V_kJ_per_mol": -7.7, "centre": "Si1", "centre's_charge": 0.72, "centre's_neighbours": [{"atoms": "Si1–Br2", "group": "Br, which leaves", "length_ang": 2.275, "bond_order": 0.9, "charge": -0.33, "hydrogen_bonds_accepted": 0}, {"atoms": "Si1–F3", "group": "F", "length_ang": 3.634, "bond_order": 0, "charge": -0.64, "hydrogen_bonds_accepted": 3, "angle_from_the_leaving_atom": 151}, {"atoms": "Si1–O5", "group": "OH₂", "length_ang": 3.546, "bond_order": 0, "charge": -0.8, "hydrogen_bonds_accepted": 1, "angle_from_the_leaving_atom": 165}, {"atoms": "Si1–H8", "group": "H", "length_ang": 1.474, "bond_order": 0.93, "charge": -0.14, "angle_from_the_leaving_atom": 106}, {"atoms": "Si1–H9", "group": "H", "length_ang": 1.475, "bond_order": 0.93, "charge": -0.14, "angle_from_the_leaving_atom": 106}, {"atoms": "Si1–H10", "group": "H", "length_ang": 1.474, "bond_order": 0.94, "charge": -0.14, "angle_from_the_leaving_atom": 107}]}, "intermediate 1", "held point 2", "the products' complex"], "barrier_at_25_C_kJ_per_mol": {"ωB97M-V": 41.8, "PBE0-D3(BJ)": 40.9, "r²SCAN-D4": 40.8, "LC-ωPBE-D3(BJ)": 41.9, "CCSD(T)": 44.6, "ωB97M-V in C-PCM": 47.5}}, "net_reaction": {"about": "That bond's reaction with the neutral reagent, between separate molecules in the continuum with no explicit water, each at 1 mol/L but for water, which is pure. Against eight measured equilibria, ωB97M-V's net reactions are 28 kJ/mol (109%) too favourable for the four in which HF replaces a borate's OH, and 6 (47%) off on average for the rest. Against the NBS tables (Wagman et al., J. Phys. Chem. Ref. Data 11, Suppl. 2, 1982), ωB97M-V in SMD hydrates a lone HF 14 kJ/mol (43%) too weakly, and a water 4 kJ/mol (16%) too strongly, which by itself makes the side with HF too high.", "smiles": "F + [SiH3]Br >> Br + F[SiH3]", "free_energy_at_25_C_kJ_per_mol": {"ωB97M-V": -27.8, "PBE0-D3(BJ)": -18.2, "r²SCAN-D4": -28.6, "LC-ωPBE-D3(BJ)": -24.2, "CCSD(T)": -26.0, "ωB97M-V in C-PCM": -31.6}, "energy_without_thermal_terms_by_ωB97M-V_kJ_per_mol": -22.7}, "starts_in_the_search": 9878, "doubts": ["Some of these results are doubtful; see the notes after them."], "series": ["Si–Br, with H or SiH₃ on the centre, in which what changes is the number of SiH₃ groups on the centre", "SiH₃–Br with each etchant"], "structures_ang": {"the separate cluster": ["Si 0.066 -0.167 0.071", "Br -0.707 1.794 -0.762", "H 0.302 0.038 1.514", "H 1.316 -0.482 -0.648", "H -0.977 -1.184 -0.174"], "held point 1": ["Si -0.629 1.030 -1.758", "Br -1.000 2.522 -3.436", "F -0.118 -1.191 0.597", "F 2.142 -1.072 0.100", "O -1.823 -2.684 -0.804", "O 2.355 1.327 1.595", "O -0.394 0.932 2.170", "H -0.171 -0.214 -2.405", "H -1.918 0.858 -1.062", "H 0.404 1.626 -0.891", "H 1.119 -1.147 0.310", "H -1.181 -2.123 -0.307", "H -1.713 -2.421 -1.729", "H 1.414 1.292 1.876", "H 2.445 0.527 1.043", "H -0.374 0.107 1.625", "H -0.557 0.631 3.077"], "intermediate 1": ["Si 0.418 0.508 -2.171", "Br -1.648 -0.926 -3.687", "F -0.814 1.671 1.961", "F 1.609 1.330 -1.287", "O 0.692 -1.718 1.162", "O -1.892 -0.766 1.146", "O 1.397 0.868 1.448", "H 0.693 1.041 -3.515", "H 0.823 -0.881 -1.903", "H -0.786 1.001 -1.485", "H 1.614 1.157 0.538", "H -0.272 -1.498 1.124", "H 0.916 -2.015 0.267", "H -2.478 -1.144 1.819", "H -1.667 0.128 1.477", "H 1.248 -0.116 1.363", "H 0.147 1.360 1.743"], "held point 2": ["Si 0.416 0.511 -2.179", "Br -1.629 -0.934 -3.716", "F -0.807 1.670 1.974", "F 1.596 1.339 -1.286", "O 0.688 -1.720 1.163", "O -1.893 -0.763 1.158", "O 1.399 0.865 1.447", "H 0.697 1.048 -3.520", "H 0.827 -0.876 -1.910", "H -0.796 0.995 -1.501", "H 1.610 1.155 0.537", "H -0.276 -1.499 1.129", "H 0.908 -2.021 0.268", "H -2.477 -1.140 1.834", "H -1.664 0.130 1.490", "H 1.249 -0.119 1.362", "H 0.153 1.358 1.751"], "the products' complex": ["Si -1.731 -0.500 1.621", "Br -0.043 -2.529 -0.293", "F -2.589 0.526 2.592", "F 1.904 0.807 2.510", "O 1.069 1.650 -1.576", "O -0.869 -0.112 -2.400", "O 2.096 -0.071 0.248", "H -1.012 0.394 0.699", "H -2.767 -1.326 0.975", "H -0.863 -1.237 2.555", "H 1.965 0.442 1.571", "H 1.656 1.817 -2.328", "H 0.349 1.071 -1.933", "H -0.688 -0.870 -1.797", "H -1.755 0.193 -2.150", "H 1.773 0.595 -0.417", "H 1.504 -0.850 0.123"], "held point 3": ["Si -0.461 -0.574 -2.099", "Br -0.744 -2.412 -3.410", "F -0.631 -1.260 2.419", "F 1.597 -1.259 1.917", "O -0.041 2.138 -0.145", "O 2.343 0.735 0.321", "O -1.994 0.722 1.286", "H 0.666 0.181 -2.680", "H -1.730 0.177 -2.159", "H -0.166 -1.074 -0.744", "H 0.485 -1.262 2.167", "H -0.725 1.650 0.366", "H 0.798 1.656 0.028", "H 2.636 0.336 -0.513", "H 2.088 -0.031 0.892", "H -1.513 -0.038 1.698", "H -2.608 0.315 0.656"], "intermediate 2": ["Si -0.535 -0.154 -2.248", "Br -1.068 -1.368 -4.642", "F -0.452 -0.803 3.102", "F 1.778 -0.547 2.685", "O -0.188 0.733 -0.685", "O 2.168 0.562 0.336", "O -1.856 0.384 1.232", "H 0.616 0.427 -2.952", "H -1.877 0.426 -2.398", "H -0.420 -1.527 -1.729", "H 0.666 -0.679 2.899", "H -0.857 0.620 0.087", "H 0.758 0.662 -0.293", "H 2.739 -0.027 -0.182", "H 2.065 0.121 1.221", "H -2.182 1.222 1.594", "H -1.357 -0.052 1.973"], "saddle 1": ["Si 0.375 -1.976 -0.205", "Br 0.802 -4.199 0.015", "F 0.477 1.421 1.083", "F 0.001 0.381 3.119", "O -0.978 1.184 -1.073", "O 2.960 1.468 0.152", "O -3.092 -0.584 -1.026", "H 1.634 -1.275 0.108", "H -0.041 -1.769 -1.605", "H -0.699 -1.659 0.754", "H 0.208 0.831 2.221", "H -0.424 1.278 -0.254", "H -0.348 1.065 -1.799", "H 3.284 2.368 0.303", "H 2.041 1.467 0.518", "H -3.864 -0.051 -1.265", "H -2.335 0.050 -1.044"]}, "notes_on_the_results": {"doubts": ["The highest point of the climb is held point 1, and no saddle, so the barrier is only a rough one."]}, "run_times": ["search by a learned potential (OrbMol-v2) plus a model of solvation, 4 runs (12 to 17 atoms): 138 to 1,093 s each on 16 vCPUs (AMD EPYC, Intel Xeon).", "convergence of saddles, with the descents to their ends, by B3LYP-D4 in C-PCM water, in PySCF, 5 runs (17 atoms): 129 to 457 s each on 8 vCPUs (AMD EPYC, Intel Xeon).", "relaxation of the lowest candidates by B3LYP-D4 in C-PCM water, in PySCF, 6 runs (17 atoms): 55 to 250 s each on 8 vCPUs (AMD EPYC, Intel Xeon).", "vibrations by B3LYP-D4 in C-PCM water, in PySCF, 10 runs (17 atoms): 161 to 259 s each on 16 vCPUs (AMD EPYC, Intel Xeon).", "def2-TZVPD single points in PySCF, in four functionals in SMD water, and in ωB97M-V also in C-PCM and a vacuum, 17 runs (2 to 17 atoms): 11 to 299 s each on 4 vCPUs (AMD EPYC, Intel Xeon).", "relaxed scan of a bond by B3LYP-D4 in C-PCM water, in PySCF (17 atoms): 64 s on 8 vCPUs (AMD EPYC).", "search by a learned potential (OrbMol-v2) plus a model of solvation, 4 runs (2 to 5 atoms): 11 to 18 s each on 4 vCPUs (AMD EPYC, Intel Xeon).", "relaxation of the lowest candidates by B3LYP-D4 in C-PCM water, in PySCF, 8 runs (2 to 12 atoms): 12 to 130 s each on 4 vCPUs (AMD EPYC, Intel Xeon).", "vibrations by B3LYP-D4 in C-PCM water, in PySCF, 7 runs (2 to 12 atoms): 7 to 189 s each on 4 vCPUs (AMD EPYC, Intel Xeon)."]}